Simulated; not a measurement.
{"series": "Responses to fields and strains: Fluorite oxides with 3 Sc on cation sites and 3 P on cation sites, in a cell of 32 formula units, stress-free", "what_changes": "the host", "about": "These values are gathered from the members' own records, and the series may have further members that aren't given here. A pair of members is compared in the methods that have both. The methods disagree on it if two put it in opposite orders, each by more than any stated margin, and it's otherwise too close to tell if one is within that margin. Signs are counted likewise. A percentage is null where the mean size is within the margin. Agreement between methods doesn't show that they're right.", "quantities": [{"quantity": "the polar phase's mean static permittivity", "methods_and_checks": ["DFT, for one domain at 0 K, from structures that the learned potential PET-MAD proposed. Each functional has its own relaxations. Against measurements, the static permittivity of stress-free cells in r²SCAN+rVV10 had errors of −31 to +145% (8 values) in HfO2 and its alloys and −11 to +27% (6 values) in ZrO2 and its alloys."], "members": [{"member": "Hf0.5Zr0.5O2", "r²SCAN+rVV10": 23.6, "r²SCAN": 24.2, "PBEsol": 25.6, "LDA": 24.1, "HSE06": 23.5}, {"member": "HfO2", "r²SCAN+rVV10": 22.5, "r²SCAN": 21.7, "PBEsol": 23.0, "LDA": 21.2, "HSE06": 21.0}], "agreement": {"margin": 0.2, "all methods": {"on_each_member's_sign": {"agree": 2, "disagree": 0}, "on_each_pair's_order": {"agree": 1, "disagree": 0}}, "r²SCAN against r²SCAN+rVV10": {"on_each_member's_sign": {"agree": 2, "disagree": 0}, "on_each_pair's_order": {"agree": 1, "disagree": 0}, "mean_difference": -0.1, "mean_absolute_difference_as_percent_of_the_mean_size": 3.0, "mean_absolute_difference_in_changes_between_members_as_percent_of_their_mean_size": 127.3}, "PBEsol against r²SCAN+rVV10": {"on_each_member's_sign": {"agree": 2, "disagree": 0}, "on_each_pair's_order": {"agree": 1, "disagree": 0}, "mean_difference": 1.25, "mean_absolute_difference_as_percent_of_the_mean_size": 5.4, "mean_absolute_difference_in_changes_between_members_as_percent_of_their_mean_size": 136.4}, "LDA against r²SCAN+rVV10": {"on_each_member's_sign": {"agree": 2, "disagree": 0}, "on_each_pair's_order": {"agree": 1, "disagree": 0}, "mean_difference": -0.4, "mean_absolute_difference_as_percent_of_the_mean_size": 3.9, "mean_absolute_difference_in_changes_between_members_as_percent_of_their_mean_size": 163.6}, "HSE06 against r²SCAN+rVV10": {"on_each_member's_sign": {"agree": 2, "disagree": 0}, "on_each_pair's_order": {"agree": 1, "disagree": 0}, "mean_difference": -0.8, "mean_absolute_difference_as_percent_of_the_mean_size": 3.5, "mean_absolute_difference_in_changes_between_members_as_percent_of_their_mean_size": 127.3}}}, {"quantity": "the polar phase's e33, in C/m²", "methods_and_checks": ["DFT, for one domain at 0 K, from structures that the learned potential PET-MAD proposed. Each functional has its own relaxations. Signs are for an axis along the polarisation, as counted from the fluorite structure. This quantity wasn't checked against measurements in HfO2 or ZrO2."], "members": [{"member": "Hf0.5Zr0.5O2", "r²SCAN+rVV10": -0.33, "r²SCAN": -0.21, "PBEsol": -0.23, "LDA": -0.44, "HSE06": -0.15}, {"member": "HfO2", "r²SCAN+rVV10": -0.95, "r²SCAN": -0.61, "PBEsol": -0.49, "LDA": -0.43, "HSE06": -0.52}], "agreement": {"margin": 0.015, "all methods": {"on_each_member's_sign": {"agree": 2, "disagree": 0}, "on_each_pair's_order": {"agree": 0, "disagree": 0, "too_close_to_tell": 1}}, "r²SCAN against r²SCAN+rVV10": {"on_each_member's_sign": {"agree": 2, "disagree": 0}, "on_each_pair's_order": {"agree": 1, "disagree": 0}, "mean_difference": 0.23, "mean_absolute_difference_as_percent_of_the_mean_size": 35.9, "mean_absolute_difference_in_changes_between_members_as_percent_of_their_mean_size": 35.5}, "PBEsol against r²SCAN+rVV10": {"on_each_member's_sign": {"agree": 2, "disagree": 0}, "on_each_pair's_order": {"agree": 1, "disagree": 0}, "mean_difference": 0.28, "mean_absolute_difference_as_percent_of_the_mean_size": 43.7, "mean_absolute_difference_in_changes_between_members_as_percent_of_their_mean_size": 58.1}, "LDA against r²SCAN+rVV10": {"on_each_member's_sign": {"agree": 2, "disagree": 0}, "on_each_pair's_order": {"agree": 0, "disagree": 0, "too_close_to_tell": 1}, "mean_difference": 0.205, "mean_absolute_difference_as_percent_of_the_mean_size": 49.2, "mean_absolute_difference_in_changes_between_members_as_percent_of_their_mean_size": 101.6}, "HSE06 against r²SCAN+rVV10": {"on_each_member's_sign": {"agree": 2, "disagree": 0}, "on_each_pair's_order": {"agree": 1, "disagree": 0}, "mean_difference": 0.305, "mean_absolute_difference_as_percent_of_the_mean_size": 47.7, "mean_absolute_difference_in_changes_between_members_as_percent_of_their_mean_size": 40.3}}}, {"quantity": "the polar phase's d33 with its plane clamped, in pm/V", "methods_and_checks": ["DFT, for one domain at 0 K, from structures that the learned potential PET-MAD proposed. Each functional has its own relaxations. Signs are for an axis along the polarisation, as counted from the fluorite structure. This quantity wasn't checked against measurements in HfO2 or ZrO2."], "members": [{"member": "Hf0.5Zr0.5O2", "r²SCAN+rVV10": -0.6, "r²SCAN": -0.1, "PBEsol": -0.5, "LDA": -1.19, "HSE06": 0.19}, {"member": "HfO2", "r²SCAN+rVV10": -3.07, "r²SCAN": -1.69, "PBEsol": -1.28, "LDA": -0.92, "HSE06": -1.27}], "agreement": {"margin": 0.05, "all methods": {"on_each_member's_sign": {"agree": 1, "disagree": 1}, "on_each_pair's_order": {"agree": 0, "disagree": 1}}, "r²SCAN against r²SCAN+rVV10": {"on_each_member's_sign": {"agree": 2, "disagree": 0}, "on_each_pair's_order": {"agree": 1, "disagree": 0}, "mean_difference": 0.94, "mean_absolute_difference_as_percent_of_the_mean_size": 51.2, "mean_absolute_difference_in_changes_between_members_as_percent_of_their_mean_size": 35.6}, "PBEsol against r²SCAN+rVV10": {"on_each_member's_sign": {"agree": 2, "disagree": 0}, "on_each_pair's_order": {"agree": 1, "disagree": 0}, "mean_difference": 0.945, "mean_absolute_difference_as_percent_of_the_mean_size": 51.5, "mean_absolute_difference_in_changes_between_members_as_percent_of_their_mean_size": 68.4}, "LDA against r²SCAN+rVV10": {"on_each_member's_sign": {"agree": 2, "disagree": 0}, "on_each_pair's_order": {"agree": 0, "disagree": 1}, "mean_difference": 0.78, "mean_absolute_difference_as_percent_of_the_mean_size": 74.7, "mean_absolute_difference_in_changes_between_members_as_percent_of_their_mean_size": 110.9}, "HSE06 against r²SCAN+rVV10": {"on_each_member's_sign": {"agree": 1, "disagree": 1}, "on_each_pair's_order": {"agree": 1, "disagree": 0}, "mean_difference": 1.29, "mean_absolute_difference_as_percent_of_the_mean_size": 70.6, "mean_absolute_difference_in_changes_between_members_as_percent_of_their_mean_size": 40.9}}}, {"quantity": "the tetragonal phase's mean static permittivity", "methods_and_checks": ["DFT, for one domain at 0 K, from structures that the learned potential PET-MAD proposed. Each functional has its own relaxations. Against measurements, the static permittivity of stress-free cells in r²SCAN+rVV10 had errors of −31 to +145% (8 values) in HfO2 and its alloys and −11 to +27% (6 values) in ZrO2 and its alloys."], "members": [{"member": "Hf0.5Zr0.5O2", "note": "In every method the tetragonal cell has distorted with the cell's own period, and only 62 to 69% of the Hf and Zr that could have eight bonds keep them. That can halve its permittivity. In r²SCAN+rVV10 the tetragonal cell would deform if it were wholly free, so its permittivity is only that of a held cell. The other methods weren't tested for that.", "PBEsol": 34.5, "LDA": 32.7, "HSE06": 31.7}, {"member": "HfO2", "note": "In every method the tetragonal cell has distorted with the cell's own period, and only 50 to 65% of the Hf and Zr that could have eight bonds keep them. That can halve its permittivity. In r²SCAN+rVV10 the tetragonal cell would deform if it were wholly free, so its permittivity is only that of a held cell. The other methods weren't tested for that.", "PBEsol": 34.7, "LDA": 33.6, "HSE06": 32.1}]}, {"quantity": "the monoclinic phase's mean static permittivity", "methods_and_checks": ["DFT, for one domain at 0 K, from structures that the learned potential PET-MAD proposed. Each functional has its own relaxations. Against measurements, the static permittivity of stress-free cells in r²SCAN+rVV10 had errors of −31 to +145% (8 values) in HfO2 and its alloys and −11 to +27% (6 values) in ZrO2 and its alloys."], "members": [{"member": "Hf0.5Zr0.5O2", "r²SCAN+rVV10": 17.9, "r²SCAN": 18.6, "PBEsol": 18.8, "LDA": 17.5, "HSE06": 18.2}, {"member": "HfO2", "r²SCAN+rVV10": 16.8, "r²SCAN": 17.3, "PBEsol": 17.6, "LDA": 16.7, "HSE06": 16.7}], "agreement": {"margin": 0.2, "all methods": {"on_each_member's_sign": {"agree": 2, "disagree": 0}, "on_each_pair's_order": {"agree": 1, "disagree": 0}}, "r²SCAN against r²SCAN+rVV10": {"on_each_member's_sign": {"agree": 2, "disagree": 0}, "on_each_pair's_order": {"agree": 1, "disagree": 0}, "mean_difference": 0.6, "mean_absolute_difference_as_percent_of_the_mean_size": 3.5, "mean_absolute_difference_in_changes_between_members_as_percent_of_their_mean_size": 18.2}, "PBEsol against r²SCAN+rVV10": {"on_each_member's_sign": {"agree": 2, "disagree": 0}, "on_each_pair's_order": {"agree": 1, "disagree": 0}, "mean_difference": 0.85, "mean_absolute_difference_as_percent_of_the_mean_size": 4.9, "mean_absolute_difference_in_changes_between_members_as_percent_of_their_mean_size": 9.1}, "LDA against r²SCAN+rVV10": {"on_each_member's_sign": {"agree": 2, "disagree": 0}, "on_each_pair's_order": {"agree": 1, "disagree": 0}, "mean_difference": -0.25, "mean_absolute_difference_as_percent_of_the_mean_size": 1.4, "mean_absolute_difference_in_changes_between_members_as_percent_of_their_mean_size": 27.3}, "HSE06 against r²SCAN+rVV10": {"on_each_member's_sign": {"agree": 2, "disagree": 0}, "on_each_pair's_order": {"agree": 1, "disagree": 0}, "mean_difference": 0.1, "mean_absolute_difference_as_percent_of_the_mean_size": 1.2, "mean_absolute_difference_in_changes_between_members_as_percent_of_their_mean_size": 36.4}}}]}